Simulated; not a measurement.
{"formula": "Gd3Os2O10", "space_group": "P-1", "property": "relaxed structure and formation energy", "method": {"name": "r²SCAN", "program": "dft", "known_error": "On oxides and halides in our tests, it missed measured formation enthalpies by 0.07 eV per atom and volumes by 1% on average. Its competing phases and elements may have used any of our builds. Put on one zero, their energies agreed within 0.13 meV per atom in nine of ten, but about one magnetic run in fifty ended in another state."}, "notes": ["A learned potential took the relaxation's first steps, and DFT finished it. No distortion of lower symmetry was looked for, except any that an order of spins or orbitals brings, so the crystal may be unstable against one.", "The values with spin–orbit coupling rest on a further run, with no atom moved and the spins started along c. All the others leave it out.", "The hull is built from a list of measured and predicted phases of these elements, in the same method. Most of those were relaxed by a learned potential and then loosely by DFT, which in a few left the potential's cell as it was.", "In our tests the cohesive energies of 22 transition metals missed by 0.4 eV per atom on average, and a compound carries its elements' errors in proportion.", "The states at the Fermi level are averaged over about 0.1 eV.", "A label such as Gd1 counts that element's sites, in the structure's order.", "The formation energy is relative to ferromagnetic hcp Gd, hcp Os and O₂ molecules.", "Without a U, r²SCAN can turn an insulating oxide or halide with moments into a metal.", "The magnetic orders were compared without spin–orbit coupling, which is strong on Os, and can change which is lowest.", "r²SCAN can give a metal moments that are too large, or that the real one lacks, and can choose the wrong order."], "caution": "Some of these results are doubtful; see the notes after them.", "values": {"formation_energy_eV_per_atom": -2.467, "energy_above_hull_meV_per_atom": 18, "cohesive_energy_eV_per_atom": 6.25, "band_gap_eV": 0.0, "states_at_fermi_level_per_eV_per_atom": 0.2, "unenhanced_sommerfeld_coefficient_mJ_per_K2_per_mol_of_atoms": 0.47, "density_g_per_cm3": 9.18, "volume_Å3_per_atom": 12.2, "magnetic_order": "antiferromagnetic", "kind_of_order_is_decided_in_this_method": false, "net_moment_μB_per_formula_unit": 0.0, "formation_energy_with_spin_orbit_eV_per_atom": -2.468, "band_gap_with_spin_orbit_eV": 0.0, "states_at_fermi_level_with_spin_orbit_per_eV_per_atom": 0.21, "dimensions_of_bonding": 3, "is_polar": false, "nearest_neighbours_Å": {"Os–O": 1.87, "Gd–O": 2.29}, "neighbours": {"Gd1": "8 O (4 at 2.38, 2 at 2.39 and 2 at 2.49 Å) [GdO₈ cube]", "Gd2": "7 O at 2.29 to 2.70 Å [3 more O at 3.06 to 3.14 Å]", "Os": "6 O at 1.87 to 2.00 Å and 1 Os at 2.42 Å [OsO₆ octahedron, angles 81 to 105°]", "O1 and O3": "1 Os at 1.87 to 1.95 Å and 2 Gd at 2.29 to 2.46 Å", "O2": "1 Os at 1.94 Å and 3 Gd (1 at 2.29, 1 at 2.38 and 1 at 2.42 Å)", "O4": "1 Os at 1.93 Å and 3 Gd (1 at 2.33, 1 at 2.39 and 1 at 2.70 Å)", "O5": "2 Os at 1.96 and 2.00 Å (75° apart) and 1 Gd at 2.49 Å"}, "shortest_distances_of_other_pairs_Å": {"Gd–Os": 3.3, "Gd–Gd": 3.67}, "lowest_mixture_of_other_formulas": [{"formula": "Gd2OsO6", "space_group": "P2_12_12_1", "share_of_atoms": 0.6, "formation_energy_eV_per_atom": -2.622, "structure_is_by_analogy": true}, {"formula": "GdOsO4", "space_group": "Pna2_1", "share_of_atoms": 0.4, "formation_energy_eV_per_atom": -2.278, "structure_is_by_analogy": true}], "energy_above_that_mixture_meV_per_atom": 18}, "structure": {"cell": {"a": 5.364, "b": 5.368, "c": 7.062, "alpha": 72.32, "beta": 71.58, "gamma": 89.02}, "sites": [["Gd", "1a", 0, 0, 0], ["Gd", "2i", 0.2571, 0.7504, 0.518], ["Os", "2i", 0.3631, 0.3679, 0.1736], ["O", "2i", 0.075, 0.571, 0.1864], ["O", "2i", 0.1087, 0.0629, 0.2846], ["O", "2i", 0.3104, 0.3517, 0.4632], ["O", "2i", 0.3755, 0.8691, 0.7719], ["O", "2i", 0.3903, 0.3134, 0.9063]], "relaxed_in": "r²SCAN", "before_relaxation": {"source": "a guess, made by putting other elements into another crystal's structure, and relaxing or resizing it with learned potentials", "space_group": "C2/m", "cell": {"a": 7.603, "b": 7.591, "c": 6.972, "beta": 114.86}, "sites": [["Gd", "2a", 0, 0, 0], ["Gd", "4h", 0, 0.2526, 0.5], ["Os", "4i", 0.371, 0, 0.825], ["O", "4i", 0.0897, 0, 0.7145], ["O", "4i", 0.3362, 0, 0.5307], ["O", "4i", 0.3434, 0, 0.0939], ["O", "8j", 0.1412, 0.2507, 0.2197]]}}, "notes_on_the_results": {"notes": ["The crystal's relaxation began in space group C2/m with 15 atoms in the primitive cell, and didn't keep that symmetry.", "Through its 8 O, Gd1 shares edges with 2 Gd and 2 Os, and corners with 6 Gd and 6 Os. Through its 7 O, Gd2 shares edges with 4 Gd and 3 Os, and corners with 3 Gd and 1 Os. Through its 6 O, Os shares edges with 4 Gd and 1 Os, and corners with 4 Gd.", "No other structure of this formula was found to lie lower.", "The magnetic order is undecided, since the lowest states are too close to rank with confidence.", "Its Fermi level lies about 0.3 eV below a gap of about 0.3 eV, with 2 holes between them for every 30 atoms."]}, "run_times": {"relaxation_and_ground_state": ["The learned potential PET-OMat, first guess at the structure, which DFT may not use (15 atoms): 9 s on 4 vCPUs (AMD EPYC).", "r²SCAN single point, 9 runs (15 atoms, spin-polarised): from 24 s to 43 s (both of those: 96 k-points, light settings) on 4 vCPUs (Intel Xeon), summing to 4.5 min.", "r²SCAN single point, 33 runs (spin-polarised): from 12 s (15 atoms, 128 k-points, light settings) to 4.4 min (30 atoms, 288 k-points) on 16 vCPUs, summing to 29 min.", "r²SCAN relaxation, 6 runs (spin-polarised): from 41 s (15 atoms, 243 k-points, 7 steps) to 6.0 min (30 atoms, 105 k-points, 8 steps) on 16 vCPUs, summing to 17 min.", "r²SCAN single point with band energies (30 atoms, 288 k-points, bands at 346 k-points, spin-polarised): 3.9 min on 16 vCPUs (Intel Xeon).", "r²SCAN single point with density of states (30 atoms, 64 k-points, 512-point k-mesh for the density of states, spin-polarised): 2.5 min on 16 vCPUs (Intel Xeon).", "r²SCAN+SOC single point with density of states (30 atoms, 64 k-points, 512-point k-mesh for the density of states): 13 min on 16 vCPUs (Intel Xeon).", "Together these used 18 vCPU-hours."]}}